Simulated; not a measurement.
{"formula": "CaTiAs", "space_group": "P4/nmm", "property": "orbital make-up of the electronic states", "method": {"name": "r²SCAN, with Löwdin's projections of the states", "program": "our DFT code", "known_error": "In our tests on 61 crystals, our DFT code and VASP agreed within 0.05 eV on a centre and 1 point on a share nine times in ten, but another choice of orbitals often changes a share by 10 to 60% of itself, and typically moves a centre by 0.1 eV, or by 0.3 for an early metal's d and 0.7 for a metal's p."}, "notes": ["Our DFT code projects the states on free atoms' orbitals, made orthogonal by Löwdin's method, and our own script averages over energy, so counts and shares are approximate.", "A shell's centre is the mean energy of the middle 80% of its filled states, over all its element's atoms, and its marks are the means around their 10% and 90% points. Its count includes its share of the bonds, so a formally empty shell has one too.", "Energies are from the Fermi level, and states are counted down to −17 eV. A shell may have gaps between its marks, so its centre is a mean and needn't be a level. Weight in a distant band can pull a mark far out, and the centre too.", "Densities of states are of both spins, and are converged to about 5%, except beside narrow peaks and in dips. Those at the Fermi level are averaged over about 0.1 eV, so beside a steep edge they take in its tail.", "The rest of the states lies in shells that aren't named, such as most elements' outer s, or in no orbital, as between the atoms. Most metals' empty p shells aren't projected on, so their neighbours' counts and shares take in part of that weight.", "The empty d shell of Ca is projected on for the shares, and not for the counts.", "The d shell of Ca is wide enough to take in part of the neighbours' states, so its weight at the Fermi level can be too high.", "The remaining notes are on the crystal's structure and ground state.", "r²SCAN can give a metal moments that are too large, or that the real one lacks, and can choose the wrong order."], "caution": "The crystal's structure or ground state is in some doubt; see the notes after the results.", "structure": {"origin_choice": 2, "cell": {"a": 4.035, "c": 7.775}, "sites": [["Ca", "2c", 0.25, 0.25, 0.3434], ["Ti", "2a", 0.75, 0.25, 0], ["As", "2c", 0.25, 0.25, 0.7622]], "relaxed_in": "r²SCAN", "starting_structure": "a calculated one from the Alexandria database"}, "values": {"filled_shells": {"Ti 3d": {"electrons_per_atom": 3.1, "centre_eV": -1.32, "lower_mark_eV": -4.0, "upper_mark_eV": -0.3}, "As 4s": {"electrons_per_atom": 1.7, "centre_eV": -11.45, "lower_mark_eV": -11.8, "upper_mark_eV": -10.2}, "As 4p": {"electrons_per_atom": 4.5, "centre_eV": -3.47, "lower_mark_eV": -4.7, "upper_mark_eV": -2.2}}, "states_at_the_fermi_level_per_eV_per_atom": 0.13, "mean_states_per_eV_per_atom_in_ranges_from_the_fermi_level": {"−1.5 to 0 eV": 0.67, "−0.3 to 0 eV": 0.38, "0 to 0.3 eV": 0.086, "0 to 1.5 eV": 0.69}, "shares_at_the_fermi_level_percent": {"Ti 3d": 73, "Ca 3d": 16, "As 4p": 3, "the rest": 7}, "states_at_the_fermi_level_per_eV_per_atom_of_its_element": {"Ca 3d": 0.063, "Ti 3d": 0.28, "As 4s": 0.001, "As 4p": 0.013}}, "ground_state": {"method": "r²SCAN", "program": "our DFT code", "energy_above_hull_meV_per_atom": 78, "magnetic_order": "antiferromagnetic"}, "notes_on_the_results": {"notes": ["Within 1.5 eV of the Fermi level the density of states, per eV and atom and averaged over about 0.1 eV, is highest (1.42) at −0.75 eV. It stays above half of that from −1.03 to −0.43 eV. Unaveraged, it is under 0.002, as in a gap or a very light band, from about −1.85 to −1.40 eV.", "The remaining notes are on the crystal's structure and ground state.", "In its magnetic order, a distortion strains the crystal by up to 0.4%, which is averaged out in the structure that is given."]}, "run_times": {"this_property": ["Our DFT code, r²SCAN single point with density of states, 2 runs (24 atoms, 150 k-points, 720-point k-mesh for the density of states, spin-polarised): 3.8 to 5.3 min each on 16 vCPUs (AMD EPYC).", "Of these, the runs added for the analysis of the shells (methods run: r²SCAN) used 60 vCPU-minutes.", "Of these, the runs added for the analysis of the Fermi level (methods run: r²SCAN) used 85 vCPU-minutes.", "A calculation may also rest on runs that weren't added for it."]}}